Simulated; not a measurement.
{"formula": "BaFe2Cl8", "space_group": "C2/c", "property": "relaxed structure and formation energy", "method": {"name": "r²SCAN+U+rVV10 (U = 2.5 eV on Fe)", "program": "dft", "known_error": "On oxides and halides with a U in our tests, it missed measured formation enthalpies by 0.03 eV per atom and volumes by 2% on average. Its competing phases and elements may have used any of our builds. Put on one zero, their energies agreed within 0.13 meV per atom in nine of ten, but about one magnetic run in fifty ended in another state."}, "notes": ["A learned potential took the relaxation's first steps, and DFT finished it. No distortion of lower symmetry was looked for, except any that an order of spins or orbitals brings, so the crystal may be unstable against one.", "The hull is built from a list of measured and predicted phases of these elements, in the same method. Most of those were relaxed by a learned potential and then loosely by DFT, which in a few left the potential's cell as it was.", "The energies of the metals with a U, and of O₂, F₂ and Cl₂, each have a shift that is fitted to measured formation enthalpies.", "A label such as Cl1 counts that element's sites, in the structure's order.", "The formation energy is relative to bcc Ba, Fe's fitted energy and Cl₂'s fitted energy.", "Our list of phases has no other structure of this formula, so none was compared.", "In our tests on five chlorides and bromides, the gap in r²SCAN with a U was up to 1.5 eV too narrow.", "r²SCAN+U+rVV10 can choose the wrong magnetic order, or give one to a crystal that really has none."], "caution": "Some of these results are doubtful; see the notes after them.", "values": {"formation_energy_eV_per_atom": -1.535, "energy_above_hull_meV_per_atom": 37, "band_gap_eV": 2.77, "gap_is_direct": false, "least_direct_gap_eV": 2.8, "density_g_per_cm3": 2.68, "volume_Å3_per_atom": 29.95, "magnetic_order": "antiferromagnetic", "kind_of_order_is_decided_in_this_method": true, "net_moment_μB_per_formula_unit": 0.0, "dimensions_of_bonding": 2, "is_polar": false, "nearest_neighbours_Å": {"Fe–Cl": 2.21, "Ba–Cl": 3.13}, "neighbours": {"Ba": "8 Cl (2 at 3.13, 4 at 3.14 and 2 at 3.21 Å)", "Fe": "4 Cl (3 at 2.21 and 1 at 2.22 Å) [FeCl₄ tetrahedron, angles 105 to 111°]", "Cl1": "1 Fe at 2.22 Å and 1 Ba at 3.21 Å", "Cl2": "1 Fe at 2.21 Å and 1 Ba at 3.14 Å", "Cl3": "1 Fe at 2.21 Å and 1 Ba at 3.13 Å", "Cl4": "1 Fe at 2.21 Å and 1 Ba at 3.14 Å"}, "shortest_distances_of_other_pairs_Å": {"Ba–Fe": 3.99}, "lowest_mixture_of_other_formulas": [{"formula": "FeCl3", "space_group": "R-3", "share_of_atoms": 0.727, "formation_energy_eV_per_atom": -1.054, "structure_is_from": "the Materials Project"}, {"formula": "BaCl2", "space_group": "Pnma", "share_of_atoms": 0.273, "formation_energy_eV_per_atom": -2.955, "structure_is_from": "the Materials Project"}], "energy_above_that_mixture_meV_per_atom": 37}, "structure": {"cell": {"a": 19.551, "b": 7.243, "c": 12.785, "beta": 133.29}, "sites": [["Ba", "4e", 0, 0.134, 0.25], ["Fe", "8f", 0.1008, 0.2827, 0.6853], ["Cl", "8f", 0.0487, 0.2006, 0.9562], ["Cl", "8f", 0.1256, 0.4408, 0.2782], ["Cl", "8f", 0.1444, 0.2844, 0.5656], ["Cl", "8f", 0.18, 0.0694, 0.8545]], "relaxed_in": "r²SCAN+U+rVV10 (U = 2.5 eV on Fe)", "before_relaxation": {"source": "a calculated one from the Alexandria database", "space_group": "C2/c", "cell": {"a": 19.924, "b": 7.311, "c": 13.12, "beta": 126.15}, "sites": [["Ba", "4e", 0, 0.1468, 0.25], ["Fe", "8f", 0.0946, 0.2726, 0.6686], ["Cl", "8f", 0.038, 0.1971, 0.9331], ["Cl", "8f", 0.1191, 0.4569, 0.2597], ["Cl", "8f", 0.1282, 0.2833, 0.5353], ["Cl", "8f", 0.164, 0.0544, 0.8106]]}}, "notes_on_the_results": {"notes": ["The crystal's relaxation moved far from the starting structure.", "Through its 8 Cl, Ba shares edges with 2 Fe, and corners with 4 Fe. Through its 4 Cl, Fe shares an edge with 1 Ba, and corners with 2 Ba.", "The strongest bonds, judged by their lengths, form layers, and the shortest contact between those is Cl–Cl at 3.50 Å.", "Occupations of the d shells' natural orbitals, out of 1 for each spin, with U = 2.5 eV on Fe: Fe, majority 1.00 × 5 and minority 0.25, 0.24, 0.23, 0.12 × 2.", "The band gap is indirect, from the zone-boundary point k = (0.5, 0.5, −0.5) to the zone-boundary point k = (0, 0, 0.5). The least direct gap lies at the zone-boundary point k = (0.5, 0.5, −0.5). Here k is in the reciprocal axes of the conventional cell."]}, "run_times": {"relaxation_and_ground_state": ["The learned potential PET-OMat, first guess at the structure, which DFT may not use (22 atoms): 14 s on 4 vCPUs (AMD EPYC).", "r²SCAN+U+rVV10 single point, 19 runs (spin-polarised): from 7 s (22 atoms, 12 k-points, light settings) to 56 s (44 atoms, 18 k-points, light settings) on 16 vCPUs, summing to 6.4 min.", "r²SCAN+U+rVV10 single point (22 atoms, 12 k-points, light settings): 32 s on 4 vCPUs (Intel Xeon).", "r²SCAN+U+rVV10 relaxation, 5 runs (22 atoms, spin-polarised): from 29 s (24 k-points, 2 steps) to 2.0 min (60 k-points, 2 steps) on 16 vCPUs, summing to 4.8 min.", "r²SCAN+U+rVV10 single point with band energies, 3 runs (22 atoms, 60 k-points, spin-polarised): from 84 s (bands at 30 k-points) to 2.0 min (bands at 96 k-points) on 16 vCPUs (Intel Xeon), summing to 5.0 min.", "Together these used 4.4 vCPU-hours."]}}